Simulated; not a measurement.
{"formula": "Y3Pd4Zn4", "space_group": "Immm", "property": "orbital make-up of the electronic states", "method": {"name": "r²SCAN, with Löwdin's projections of the states", "program": "our DFT code", "known_error": "In our tests on 61 crystals, our DFT code and VASP agreed within 0.05 eV on a centre and 1 point on a share nine times in ten, but another choice of orbitals often changes a share by 10 to 60% of itself, and typically moves a centre by 0.1 eV, or by 0.3 for an early metal's d and 0.7 for a metal's p."}, "notes": ["Our DFT code projects the states on free atoms' orbitals, made orthogonal by Löwdin's method, and our own script averages over energy, so counts and shares are approximate.", "A shell's centre is the mean energy of the middle 80% of its filled states, over all its element's atoms, and its marks are the means around their 10% and 90% points. Its count includes its share of the bonds, so a formally empty shell has one too.", "In our tests against measurement (in arXiv:1505.05245 and arXiv:2007.11150), r²SCAN put the d states of Zn and Cd 1.6 to 3.2 eV too high.", "Energies are from the Fermi level, and states are counted down to −12 eV, or −17 for Y 4d and Zn 3d. A shell may have gaps between its marks, so its centre is a mean and needn't be a level. Weight in a distant band can pull a mark far out, and the centre too.", "Densities of states are of both spins, and are converged to about 5%, except beside narrow peaks and in dips. Those at the Fermi level are averaged over about 0.1 eV, so beside a steep edge they take in its tail.", "The d shell of Y is wide enough to take in part of the neighbours' states, so its weight in the filled states and at the Fermi level can be too high."], "caution": "Some of these results are doubtful; see the notes after them.", "values": {"filled_shells": {"Y 4d": {"electrons_per_atom": 2.1, "centre_eV": -2.49, "lower_mark_eV": -5.4, "upper_mark_eV": -0.3}, "Pd 4d": {"electrons_per_atom": 9.4, "centre_eV": -3.39, "lower_mark_eV": -4.6, "upper_mark_eV": -2.4}, "Zn 3d": {"electrons_per_atom": 10.0, "centre_eV": -7.36, "lower_mark_eV": -7.6, "upper_mark_eV": -7.0}}, "states_at_the_fermi_level_per_eV_per_atom": 0.43, "mean_states_per_eV_per_atom_in_ranges_from_the_fermi_level": {"−1.5 to 0 eV": 0.39, "−0.3 to 0 eV": 0.46, "0 to 0.3 eV": 0.46, "0 to 1.5 eV": 0.6}, "shares_at_the_fermi_level_percent": {"Y 4d": 45, "Pd 4d": 10, "Zn 3d": 1, "the rest": 45}, "states_at_the_fermi_level_per_eV_per_atom_of_its_element": {"Y 4d": 0.7, "Pd 4d": 0.12, "Zn 3d": 0.007}}, "structure": {"cell": {"a": 4.069, "b": 7.235, "c": 14.029}, "sites": [["Y", "2a", 0, 0, 0], ["Y", "4j", 0.5, 0, 0.3722], ["Pd", "4h", 0, 0.1935, 0.5], ["Pd", "4i", 0, 0, 0.2176], ["Zn", "8l", 0, 0.3059, 0.3272]], "relaxed_in": "r²SCAN", "starting_structure": "a calculated one from the Alexandria database"}, "ground_state": {"method": "r²SCAN", "program": "our DFT code", "energy_above_hull_meV_per_atom": 31, "magnetic_order": "none"}, "repeats": [{"of": "the analysis of the shells", "report": ["Our own script projected VASP's r²SCAN states of our DFT code's structure on free atoms' orbitals, made orthogonal by Löwdin's method, so counts and shares are approximate.", "Filled states per atom, of the shells that this analysis covers, with their centre, and in brackets their mean energies around the 10% and the 90% mark: Y 4d, 2.1 electrons at −2.49 eV (−5.41 to −0.29); Pd 4d, 9.4 electrons at −3.39 eV (−4.56 to −2.40); Zn 3d, 10.0 electrons at −7.37 eV (−7.61 to −6.99).", "Energies are from the Fermi level, and states are counted down to −12 eV, or −17 for Y 4d and Zn 3d. A shell may have gaps between its marks, and a little weight in a distant band can pull either one far out. The d shell of Y is wide enough to take in part of its neighbours' states, so its count can be too high."]}, {"of": "the analysis of the Fermi level", "report": ["Our own script projected VASP's r²SCAN states of our DFT code's structure on free atoms' orbitals, made orthogonal by Löwdin's method, so counts and shares are approximate.", "States at the Fermi level, per eV and per atom of each element: Y 4d 0.723, Pd 4d 0.122 and Zn 3d 0.006. So the states there are 45% Y 4d, 10% Pd 4d, 1% Zn 3d and 45% in other orbitals. The d shell of Y is wide enough to take in part of its neighbours' states, so its share can be too high.", "All the states, of both spins, per eV and atom: 0.443 at the Fermi level. Below it they average 0.461 over 0.3 eV and 0.386 over 1.5 eV, and above it 0.454 and 0.604.", "Within 1.5 eV of the Fermi level, and averaged over about 0.1 eV, that density is highest (0.78) at +0.85 eV. It is lowest (0.28) at −1.30 eV."]}], "notes_on_the_results": {"notes": ["Within 1.5 eV of the Fermi level the density of states, per eV and atom and averaged over about 0.1 eV, is highest (0.78) at +0.85 eV. Within 1.5 eV of the Fermi level it is lowest (0.28) at −1.30 eV.", "The rest of the states lies in shells that aren't named, such as most elements' outer s, or in no orbital, as between the atoms. At the Fermi level it is so large that the named shells are a poor description. Most metals' empty p shells aren't projected on, so their neighbours' counts and shares take in part of that weight."]}, "run_times": {"this_property": ["Our DFT code, r²SCAN single point with density of states (11 atoms, 9×9×9 k-mesh, 17×17×17 k-mesh for the density of states): 67 s on 16 vCPUs (AMD EPYC)."]}}